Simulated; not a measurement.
{"formula": "Gd3Y13O24", "space_group": "C2", "property": "phonon spectrum", "method": {"name": "harmonic phonons by finite displacements in r²SCAN", "program": "The DFT code for the forces and phonopy 4.13 for the interpolation, with our own scripts for the force constants and sums", "known_error": "In our tests of r²SCAN on magnetic insulators, mostly with a U, the highest optical frequency at Γ, without any longitudinal shift, was typically 1% from the measured one and at worst 35% (17 crystals), and the entropy, which lacks the spins' part, up to 22% too low (4)."}, "notes": ["The force constants are from frozen waves at 6 distinct wavevectors, on a superlattice that is at least 18 Å across.", "The LO–TO splitting is from Born charges and ε∞ found by perturbation theory with PBEsol, on the crystal as relaxed in PBEsol, so the longitudinal modes and the highest frequency are less sure than the rest.", "The optical frequencies at Γ are without the shift of the longitudinal modes.", "The sums over the modes are given whether or not the crystal survives to each temperature, and leave out anharmonicity, thermal expansion and the spins' part.", "The forces are those of its calculated ferrimagnetic order at 0 K.", "An instability between the calculated wavevectors could be missed, as could a weak one to a uniform strain.", "The Debye temperature is that of a Debye spectrum with the same mean frequency, and can lie far from the usual one, which rests on the sound waves.", "The dispersion's lines are in the reciprocal axes of the conventional cell, and run from Γ up to the wave that doubles the primitive cell. A point with * is interpolated, which is least sure for the lowest branches, and can make a real mode imaginary. At ζ = 0 the longitudinal modes have their shift for that direction. Only the lowest and the highest modes are listed, and … stands for the rest.", "Wavevectors q are in the reciprocal axes of the conventional cell.", "The remaining notes are on the crystal's structure and ground state.", "The gap in r²SCAN is typically 20 to 30% too narrow, by our tests.", "r²SCAN can choose the wrong magnetic order, or give one to a crystal that really has none."], "caution": "The crystal's structure or ground state is in some doubt; see the notes after the results.", "structure": {"cell": {"a": 15.044, "b": 10.648, "c": 10.641, "beta": 134.94}, "sites": [["Gd", "2a", 0, 0, 0], ["Gd", "4c", 0.2178, 0.5314, 0.968], ["Y", "2a", 0, 0.4981, 0], ["Y", "2b", 0, 0.064, 0.5], ["Y", "2b", 0, 0.5648, 0.5], ["Y", "4c", 0.0017, 0.2825, 0.253], ["Y", "4c", 0.0014, 0.7808, 0.251], ["Y", "4c", 0.2179, 0.0319, 0.4684], ["Y", "4c", 0.2495, 0.7822, 0.7164], ["Y", "4c", 0.2497, 0.281, 0.7818], ["O", "4c", 0.0979, 0.411, 0.7054], ["O", "4c", 0.0978, 0.6519, 0.99], ["O", "4c", 0.0983, 0.9116, 0.4887], ["O", "4c", 0.1, 0.1533, 0.2111], ["O", "4c", 0.1281, 0.1422, 0.7789], ["O", "4c", 0.1291, 0.9189, 0.9773], ["O", "4c", 0.1302, 0.423, 0.2818], ["O", "4c", 0.13, 0.6408, 0.4784], ["O", "4c", 0.1387, 0.3776, 0.0193], ["O", "4c", 0.1389, 0.6848, 0.7581], ["O", "4c", 0.1411, 0.1825, 0.5215], ["O", "4c", 0.1432, 0.8797, 0.2647]], "relaxed_in": "r²SCAN", "starting_structure": "a calculated one from the Materials Project"}, "values": {"has_imaginary_modes": false, "highest_frequency_cm-1": 606, "optical_frequencies_at_gamma_cm-1": [100, 105, 108, 112, 114, 114, 119, 119, 122, 126, 127, 129, 141, 146, 150, 152, 154, 154, 160, 161, 165, 170, 171, 177, 178, 179, 185, 186, 189, 192, 212, 215, 218, 222, 226, 229, 233, 233, 234, 234, 235, 237, 283, 283, 285, 287, 287, 289, 303, 308, 309, 309, 311, 312, 314, 316, 316, 318, 321, 321, 322, 322, 324, 340, 340, 342, 342, 343, 344, 347, 349, 353, 353, 355, 356, 370, 370, 372, 372, 373, 384, 385, 388, 389, 390, 402, 403, 404, 414, 426, 427, 427, 431, 444, 445, 447, 454, 456, 458, 471, 473, 474, 507, 523, 523, 525, 551, 552, 553, 558, 564, 566, 579, 581, 585, 586, 588], "highest_longitudinal_frequency_at_gamma_cm-1": 603, "frequencies_at_zone_boundary_cm-1": {"q = (0, 0, 1/2)": [63, 69, 76, 83, 93, 101, 107, 112, 114, 115, 118, 120, 122, 133, 134, 136, 137, 142, 148, 151, 152, 154, 154, 157, 164, 166, 170, 171, 179, 182, 184, 192, 200, 206, 211, 220, 220, 220, 237, 240, 241, 245, 251, 256, 258, 264, 267, 271, 285, 286, 293, 294, 298, 298, 301, 301, 305, 306, 316, 318, 319, 319, 322, 323, 329, 331, 338, 339, 346, 346, 349, 349, 352, 352, 364, 366, 366, 366, 370, 371, 376, 378, 382, 386, 389, 391, 394, 396, 396, 399, 404, 408, 431, 431, 442, 442, 450, 450, 456, 458, 463, 466, 468, 470, 515, 517, 528, 530, 544, 544, 555, 557, 564, 565, 573, 573, 588, 590, 600, 606], "q = (1/2, 1/2, 1/2)": [64, 67, 78, 80, 95, 99, 107, 112, 114, 115, 119, 119, 126, 129, 134, 136, 141, 143, 148, 150, 153, 156, 158, 159, 160, 168, 171, 171, 175, 179, 183, 188, 202, 205, 212, 217, 220, 222, 239, 242, 242, 247, 255, 256, 261, 263, 266, 269, 284, 285, 294, 295, 298, 299, 300, 301, 303, 305, 314, 316, 317, 321, 323, 325, 330, 332, 339, 341, 344, 346, 349, 350, 352, 353, 362, 364, 365, 368, 371, 371, 377, 380, 383, 385, 387, 390, 394, 395, 398, 399, 406, 407, 429, 431, 442, 444, 449, 450, 454, 456, 465, 467, 469, 470, 517, 517, 528, 528, 542, 543, 558, 558, 565, 566, 571, 572, 591, 591, 600, 602], "q = (1/2, 1/2, 0)": [65, 66, 78, 81, 95, 96, 109, 112, 115, 119, 120, 126, 127, 129, 131, 134, 137, 143, 147, 149, 152, 153, 157, 158, 161, 162, 168, 173, 181, 184, 187, 191, 197, 205, 210, 215, 219, 222, 236, 240, 243, 251, 257, 258, 260, 261, 266, 269, 284, 287, 293, 293, 299, 300, 301, 302, 304, 305, 314, 316, 318, 320, 321, 322, 331, 332, 338, 340, 343, 345, 349, 350, 352, 353, 362, 365, 366, 367, 371, 372, 377, 379, 382, 385, 387, 389, 395, 397, 399, 400, 405, 408, 428, 431, 442, 443, 450, 451, 455, 455, 466, 466, 467, 470, 517, 517, 528, 529, 543, 544, 556, 556, 566, 567, 571, 572, 590, 591, 601, 602], "q = (1, 0, 1/2)": [65, 67, 78, 80, 90, 104, 105, 110, 118, 120, 121, 123, 123, 127, 132, 138, 138, 142, 150, 151, 153, 155, 156, 159, 161, 164, 166, 171, 177, 179, 182, 192, 206, 208, 212, 218, 221, 222, 232, 241, 242, 246, 254, 257, 262, 263, 267, 268, 284, 286, 292, 295, 297, 297, 301, 302, 305, 306, 315, 318, 319, 320, 322, 322, 328, 331, 338, 339, 344, 347, 349, 350, 352, 352, 365, 365, 366, 367, 371, 371, 378, 379, 385, 386, 387, 388, 395, 396, 396, 400, 404, 406, 428, 431, 441, 443, 450, 452, 454, 457, 464, 466, 468, 469, 516, 518, 528, 530, 543, 545, 556, 557, 564, 565, 573, 573, 589, 590, 602, 602], "q = (1, 0, 0)": [87, 90, 91, 93, 95, 101, 105, 106, 110, 110, 111, 111, 116, 116, 118, 130, 131, 134, 135, 138, 161, 163, 166, 167, 169, 175, 177, 180, 184, 185, 191, 192, 193, 201, 217, 222, 224, 226, 228, 230, 233, 245, 253, 256, 261, 265, 267, 267, 278, 281, 284, 285, 286, 288, 297, 299, 302, 308, 310, 312, 317, 320, 321, 323, 324, 331, 332, 339, 339, 340, 351, 352, 353, 362, 363, 365, 365, 367, 368, 374, 379, 382, 383, 385, 388, 388, 399, 400, 402, 415, 416, 417, 418, 424, 437, 439, 455, 456, 457, 462, 463, 465, 467, 470, 510, 511, 512, 548, 550, 550, 552, 557, 558, 560, 579, 582, 582, 601, 604, 605]}, "dispersion_cm-1": {"(ζ, 0, 0)": {"ζ = 0": [0, 0, 0, 100, 105, 108, 112, 114, 114, 119, 119, 122, 126, 127, 129, 141, 146, "…", 581, 585, 586, 588, 602], "ζ = 1/2*": [55, 55, 92, 98, 100, 101, 107, 109, 110, 113, 118, 119, 120, 127, 131, "…", 581, 583, 593, 600, 605], "ζ = 1": [87, 90, 91, 93, 95, 101, 105, 106, 110, 110, 111, 111, 116, 116, 118, "…", 582, 582, 601, 604, 605]}, "(0, ζ, 0)": {"ζ = 0": [0, 0, 0, 100, 105, 108, 112, 114, 114, 119, 120, 122, 126, 127, 129, 142, 146, "…", 581, 585, 586, 588, 599], "ζ = 1/2*": [54, 56, 94, 95, 99, 106, 108, 109, 112, 113, 115, 118, 119, 126, 128, "…", 581, 584, 594, 600, 602], "ζ = 1": [87, 90, 91, 93, 95, 101, 105, 106, 110, 110, 111, 111, 116, 116, 118, "…", 582, 582, 601, 604, 605]}, "(0, 0, ζ)": {"ζ = 0": [0, 0, 0, 101, 105, 108, 112, 114, 114, 119, 119, 122, 126, 127, 129, 141, 146, "…", 581, 585, 586, 587, 603], "ζ = 1/4*": [35, 40, 69, 93, 99, 103, 105, 112, 115, 118, 121, 125, 129, 130, 131, "…", 578, 586, 590, 594, 604], "ζ = 1/2": [63, 69, 76, 83, 93, 101, 107, 112, 114, 115, 118, 120, 122, 133, 134, "…", 573, 588, 590, 600, 606]}}, "density_of_states": {"bin_width_cm-1": 40, "percent_of_modes": [0, 2, 7, 11, 8, 6, 6, 11, 11, 12, 5, 8, 1, 5, 6, 1]}, "mean_frequency_cm-1": 314, "mean_frequency_by_element_cm-1": {"Gd": 147, "Y": 198, "O": 398}, "debye_temperature_of_the_mean_frequency_K": 603, "widest_gap_cm-1": 33, "branch_groups": [{"branches": 104, "range_cm-1": [0, 474], "kinetic_energy_percent": {"O": 55, "Y": 37}}, {"branches": 16, "range_cm-1": [507, 606], "kinetic_energy_percent": {"O": 95}}], "zero_point_energy_meV_per_atom": 58.4, "vibrational_free_energy_meV_per_atom": {"50 K": 58, "100 K": 57, "200 K": 48, "298 K": 31, "600 K": -60, "1000 K": -236}, "vibrational_entropy_J_per_K_mol_atoms": {"50 K": 1.0, "100 K": 4.5, "200 K": 13.0, "298 K": 20.4, "600 K": 35.9, "1000 K": 48.2}, "isochoric_heat_capacity_J_per_K_mol_atoms": {"50 K": 2.6, "100 K": 8.1, "200 K": 16.5, "298 K": 20.2, "600 K": 23.6, "1000 K": 24.4}, "isochoric_specific_heat_at_298_K_J_per_g_K": 0.403, "mean_on_site_force_constant_N_per_m": {"Gd": 251, "Y": 244, "O": 161}, "rms_displacement_along_one_axis_at_298_K_Å": {"Gd": 0.062, "Y": 0.063, "O": 0.075}, "rms_displacement_along_one_axis_at_0_K_Å": {"Gd": 0.03, "Y": 0.034, "O": 0.055}, "rms_displacement_by_axis_at_298_K_Å": {"Gd": {"a": 0.063, "b": 0.062, "c": 0.062}, "Y": {"a": 0.063, "b": 0.063, "c": 0.063}, "O": {"a": 0.075, "b": 0.075, "c": 0.075}}}, "ground_state": {"method": "r²SCAN", "program": "dft", "energy_above_hull_meV_per_atom": 1, "magnetic_order": "ferrimagnetic", "kind_of_order_is_decided_in_this_method": false}, "notes_on_the_results": {"notes": ["The zone's boundary is listed only where a wave doubles the cell. The softest mode there has 48% of its kinetic energy on Gd, 38% on Y and 13% on O, and moves the atoms mostly along a.", "The remaining notes are on the crystal's structure and ground state.", "The magnetic order is undecided, since the lowest states are too close to rank with confidence."]}, "run_times": {"this_property": ["r²SCAN single point, 549 runs (spin-polarised): from 38 s (40 atoms, 32 k-points) to 3.3 min (80 atoms, 16 k-points) on 16 vCPUs (AMD EPYC), summing to 16 h.", "PBEsol single point, 2 runs (40 atoms, spin-polarised): 36 s (24 k-points) and 53 s (4×4×4 k-mesh) on 16 vCPUs (AMD EPYC).", "PBEsol relaxation (40 atoms, 24 k-points, spin-polarised, 6 steps): 59 s on 16 vCPUs (AMD EPYC).", "PBEsol single point with band energies, 3 runs (40 atoms, 4×4×4 k-mesh, spin-polarised): from 92 s (bands at 17 k-points) to 2.4 min (bands at 69 k-points) on 16 vCPUs (AMD EPYC), summing to 5.5 min.", "PBEsol DFPT permittivity and Born charges with their ground state (40 atoms, 24 k-points, further k-points of its own for the field's response, spin-polarised): 2.0 min on 16 vCPUs (AMD EPYC).", "phonopy, phonon spectrum and thermal properties from given force constants (40 atoms): 27 s on 4 vCPUs (Intel Xeon).", "phonopy, phonon density of states from given force constants (40 atoms): 5 s on 4 vCPUs (Intel Xeon).", "phonopy, phonon dispersion from given force constants (40 atoms): 2 s on 4 vCPUs (Intel Xeon).", "Together these used 257 vCPU-hours."]}}